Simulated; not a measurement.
{"formula": "Ba2SiS4", "space_group": "P2_1/c", "property": "orbital make-up of the electronic states", "method": {"name": "r²SCAN+rVV10, with Löwdin's projections of the states", "program": "our DFT code", "known_error": "In our tests on 61 crystals, our DFT code and VASP agreed within 0.05 eV on a centre and 1 point on a share nine times in ten, but another choice of orbitals often changes a share by 10 to 60% of itself, and typically moves a centre by 0.1 eV, or by 0.3 for an early metal's d and 0.7 for a metal's p."}, "notes": ["Our DFT code projects the states on free atoms' orbitals, made orthogonal by Löwdin's method, and our own script averages over energy, so counts and shares are approximate.", "A shell's centre is the mean energy of the middle 80% of its filled states, over all its element's atoms, and its marks are the means around their 10% and 90% points. Its count includes its share of the bonds, so a formally empty shell has one too.", "Energies are from the valence-band top, and states are counted down to −17 eV. A shell may have gaps between its marks, so its centre is a mean and needn't be a level. Weight in a distant band can pull a mark far out, and the centre too.", "The shares of the highest filled and the lowest empty state are means over any states that are degenerate with them. Those within 0.3 eV can differ, since a flatter band nearby can outweigh that state.", "The rest of the states lies in shells that aren't named, such as most elements' outer s, or in no orbital, as between the atoms. Most metals' empty p shells aren't projected on, so their neighbours' counts and shares take in part of that weight.", "The empty d shell of Ba is projected on for the shares, and not for the counts.", "The d shell of Ba is wide enough to take in part of the neighbours' states, so its weight in the filled states can be too high.", "These states are calculated without spin–orbit coupling, which would split Ba 5p.", "The remaining notes are on the crystal's structure and ground state.", "The gap in r²SCAN+rVV10 is typically 20 to 30% too narrow, by our tests."], "caution": "The crystal's structure or ground state is in some doubt; see the notes after the results.", "values": {"filled_shells": {"Ba 5p": {"electrons_per_atom": 6.0, "centre_eV": -11.85, "lower_mark_eV": -12.7, "upper_mark_eV": -11.0}, "Si 3p": {"electrons_per_atom": 2.2, "centre_eV": null, "lower_mark_eV": null, "upper_mark_eV": -2.9}, "S 3p": {"electrons_per_atom": 5.1, "centre_eV": -1.66, "lower_mark_eV": -4.3, "upper_mark_eV": -0.4}}, "shares_within_0.3_eV_of_the_valence_band_top_percent": {"S 3p": 90, "Ba 5d": 6, "Si 3p": 1, "the rest": 3}, "shares_within_0.3_eV_of_the_conduction_band_bottom_percent": {"Ba 5d": 61, "S 3p": 10, "Si 3p": 4, "the rest": 25}, "shares_of_the_highest_filled_state_percent": {"S 3p": 92, "Ba 5d": 4, "the rest": 4}, "shares_of_the_lowest_empty_state_percent": {"Ba 5d": 76, "S 3p": 5, "Si 3p": 5, "the rest": 13}}, "structure": {"cell": {"a": 8.234, "b": 8.378, "c": 11.785, "beta": 113.74}, "sites": [["Ba", "4e", 0.0418, 0.1911, 0.3488], ["Ba", "4e", 0.4142, 0.1209, 0.1622], ["Si", "4e", 0.2975, 0.6915, 0.9913], ["S", "4e", 0.1, 0.6294, 0.4538], ["S", "4e", 0.2537, 0.504, 0.0996], ["S", "4e", 0.2757, 0.6066, 0.8163], ["S", "4e", 0.449, 0.2, 0.9086]], "relaxed_in": "r²SCAN+rVV10", "starting_structure": "a guess, made by putting other elements into another crystal's structure, and relaxing or resizing it with learned potentials"}, "ground_state": {"method": "r²SCAN+rVV10", "program": "our DFT code", "energy_above_hull_meV_per_atom": 29, "magnetic_order": "none"}, "notes_on_the_results": {"notes": ["Part of Si 3p lies far down, among the s bands, which pull its lower mark down to −12.5 eV, and can pull its centre too, which comes out at −6.39 eV, so neither is given as a value.", "The highest energy at which Ba 5p holds most of the states is −11.49 eV, with no empty range between that and the next filled states.", "The remaining notes are on the crystal's structure and ground state.", "The crystal lies 29 meV per atom above another structure of this formula, one built by analogy with a form of Sr₂SiS₄, in space group P2_1/m.", "Another structure of this formula, one from the Materials Project in space group Pnma, lies 26 meV per atom below the crystal."]}, "run_times": {"this_property": ["Our DFT code, r²SCAN+rVV10 single point with density of states, 2 runs (28 atoms, 36 k-points, 294-point k-mesh for the density of states): 72 to 90 s each on 16 vCPUs (AMD EPYC).", "Of these, the runs added for the analysis of the shells (methods run: r²SCAN+rVV10) used 24 vCPU-minutes.", "Of these, the runs added for the analysis of the band edges (methods run: r²SCAN+rVV10) used 19 vCPU-minutes.", "A calculation may also rest on runs that weren't added for it."]}}